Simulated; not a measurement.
{"material": "amorphous Fe₈₅B₁₀C₅", "nominal_atomic_percent": {"B": 10.0, "C": 5.0, "Fe": 85.0}, "how_its_cells_were_made": "The learned potential PET-OMat-S 1.0 cooled 4 melts of about 100 atoms (starting temperature 2300 to 2500 K) at 64 to 69 K/ps, with its pressure corrected to DFT's, to 45% of their starting temperature, and then to 300 K in a few ps. VASP, in r²SCAN at one k-point, with collinear spin from a ferromagnetic start, then relaxed each glass's atoms and volume at 0 K. So fast a quench leaves more disorder than a real glass has, and the composition may really crystallise or unmix.", "cell": "Number 3 of 4. One cell's values scatter about the glass's.", "atoms_in_the_cell": {"B": 10, "C": 5, "Fe": 85}, "structure": {"method": "A learned potential's quench, relaxed in r²SCAN by VASP.", "cubic_cell_side_angstrom": 10.305, "positions_angstrom": {"B": [[2.22, 7.71, 9.17], [2.96, 6.42, 6.34], [8.54, 1.32, 9.81], [7.48, 7.17, 6.46], [10.25, 5.79, 6.26], [8.08, 6.26, 1.28], [4.58, 5.0, 1.99], [3.4, 3.88, 9.74], [8.37, 1.3, 3.28], [1.3, 6.56, 10.16]], "C": [[6.26, 1.05, 5.36], [4.14, 8.48, 1.4], [1.16, 9.99, 3.47], [4.08, 9.45, 4.34], [9.51, 0.07, 6.8]], "Fe": [[3.52, 6.9, 2.42], [9.25, 7.29, 7.53], [10.14, 3.38, 5.69], [5.67, 6.41, 9.21], [8.39, 5.43, 5.66], [5.02, 2.35, 6.19], [7.88, 5.93, 3.32], [1.42, 4.47, 9.68], [1.29, 3.67, 3.56], [4.88, 2.16, 9.21], [9.03, 7.66, 4.54], [5.18, 5.97, 3.75], [6.1, 8.83, 0.39], [8.1, 9.14, 6.27], [9.33, 9.73, 3.03], [6.63, 0.61, 9.76], [7.63, 3.14, 6.38], [8.67, 1.23, 5.33], [2.33, 9.82, 9.42], [7.16, 10.0, 4.25], [7.58, 8.15, 2.33], [8.65, 3.46, 3.76], [5.2, 9.55, 5.95], [2.64, 1.86, 10.09], [5.92, 6.53, 1.34], [8.61, 9.72, 8.58], [4.63, 0.94, 4.03], [9.69, 5.87, 9.94], [4.15, 0.12, 0.85], [0.01, 5.64, 4.04], [8.72, 9.66, 0.63], [7.3, 2.63, 0.9], [5.34, 8.74, 2.97], [0.29, 0.82, 9.55], [3.4, 5.91, 0.3], [7.47, 5.68, 7.88], [3.7, 7.66, 4.84], [5.25, 6.64, 6.63], [6.77, 0.43, 2.0], [0.89, 2.76, 1.32], [3.31, 3.29, 7.78], [6.54, 7.6, 4.76], [2.15, 8.13, 0.94], [9.51, 3.19, 9.91], [2.99, 9.41, 2.81], [4.95, 2.29, 1.66], [3.22, 8.32, 7.33], [2.95, 3.89, 1.55], [2.52, 5.62, 4.2], [0.96, 10.22, 1.43], [2.86, 0.82, 7.44], [1.2, 7.93, 3.39], [3.46, 5.69, 8.25], [6.5, 4.28, 2.42], [6.47, 8.36, 7.95], [6.59, 2.27, 3.85], [7.94, 7.52, 9.92], [1.13, 6.48, 7.98], [5.55, 4.26, 7.74], [4.72, 10.08, 8.56], [5.27, 4.25, 0.1], [1.22, 7.36, 5.72], [6.33, 4.49, 5.04], [1.69, 4.67, 6.48], [1.3, 5.67, 1.84], [4.26, 3.51, 3.71], [0.14, 8.38, 9.71], [2.64, 1.59, 2.66], [9.14, 1.81, 7.76], [6.66, 0.78, 7.27], [9.32, 1.48, 1.49], [9.35, 4.55, 1.75], [0.74, 1.18, 6.34], [2.58, 2.49, 5.34], [7.52, 4.88, 10.17], [0.29, 1.48, 3.72], [7.26, 2.89, 8.78], [0.03, 9.51, 5.19], [0.83, 9.23, 7.5], [2.41, 10.08, 5.12], [4.05, 4.71, 5.82], [4.12, 8.07, 9.72], [9.85, 7.4, 1.68], [9.59, 4.51, 7.86], [1.06, 2.76, 8.03]]}}, "density": {"method": "The volume that VASP's r²SCAN gave after the learned potential's quench.", "known_error": "Against 31 measured amorphous metals it was 3% high on average, and its root-mean-square error in a change was 9%.", "g_per_cm3": 7.46}}